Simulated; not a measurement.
{"formula": "Rb2NaLaCl6", "space_group": "P2_1/c", "property": "refractive index and optical absorption", "method": {"name": "r²SCAN+rVV10 by independent particles, moved to HSE06's gap, without excitons, local fields, phonons or spin–orbit coupling", "program": "dft", "known_error": "In our tests on 54 crystals with direct gaps over 1.2 eV, it missed the refractive index measured below the gap by 3% on average, while Abbe numbers were about a quarter too high, and absorption near the edge was often only half the measured."}, "notes": ["r²SCAN+rVV10 misplaces the f levels of La, so the transitions from or to them are unreliable.", "The onsets rest on HSE06's gap, which is too narrow in such halides, and leave out excitons, which lower a real edge and so take back part of that error. In our tests on five, that gap lay from 1.5 eV under the measured edge of absorption to 0.3 above it.", "Coordinates of k are in the reciprocal axes of the conventional cell.", "The remaining notes are on the crystal's structure and ground state.", "The gap of a halide in r²SCAN+rVV10 is typically 25 to 35% too narrow, by our tests."], "caution": "Some of these results are doubtful; see the notes after them.", "structure": {"cell": {"a": 7.394, "b": 7.763, "c": 12.912, "beta": 124.16}, "sites": [["Rb", "4e", 0.2277, 0.0668, 0.7492], ["Na", "2a", 0, 0, 0], ["La", "2d", 0.5, 0, 0.5], ["Cl", "4e", 0.1502, 0.1994, 0.4552], ["Cl", "4e", 0.2596, 0.701, 0.456], ["Cl", "4e", 0.335, 0.0202, 0.2475]], "relaxed_in": "r²SCAN+rVV10", "starting_structure": "a calculated one from the Alexandria database"}, "values": {"refractive_index_at_long_wavelengths": 1.62, "electronic_permittivity": 2.62, "refractive_index_at_589_nm": 1.64, "birefringence_at_long_wavelengths": 0.004, "birefringence_at_589_nm": 0.004, "abbe_number": 49, "onset_of_direct_absorption_at_1_per_μm_eV": 6.91, "onset_above_band_gap_eV": 0.09, "onset_of_direct_absorption_at_10_per_μm_eV": 6.95, "direct_absorption_at_589_nm_per_μm": 0, "efficiency_of_an_ideal_solar_cell_0.5_μm_thick_by_direct_absorption_percent": 0.0}, "ground_state": {"method": "r²SCAN+rVV10", "program": "dft", "energy_above_hull_meV_per_atom": 43, "magnetic_order": "none"}, "notes_on_the_results": {"notes": ["Every transition is moved up by 1.43 eV, which makes the least direct gap 6.85 eV, as in HSE06. The band gap in HSE06 is 6.81 eV, and without phonons nothing is absorbed between the two.", "The transition across r²SCAN+rVV10's least direct gap, at a point near k = (0.38, 0.37, −0.32), is forbidden or nearly so: its Kane energy 2|p|²/m is under 0.01 eV. The first transition at that point whose mean Kane energy is 1 eV or more lies 0.86 eV higher.", "Up to 14 eV, the mean ε₂, smoothed by 0.1 eV, has peaks of 1.2 at 7.1 eV, 4.4 at 7.8 eV and 4.5 at 10.4 eV.", "Spin–orbit coupling, which is left out, narrows the band gap by 0.06 eV, and may move the onsets by as much."]}, "run_times": {"this_property": ["HSE06 single point with band energies (20 atoms, 8 k-points, bands at 5 k-points): 64 s on 16 vCPUs (Intel Xeon).", "r²SCAN+rVV10 single point with independent-particle optics (20 atoms, 36 k-points, 211 bands, k·p interpolation between the k-points): 71 s on 16 vCPUs (Intel Xeon).", "r²SCAN+rVV10 single point with independent-particle optics (20 atoms, 36 k-points, 1 k-point for the optics, 83 empty bands): 33 s on 16 vCPUs (Intel Xeon).", "Together these used 45 vCPU-minutes."]}}